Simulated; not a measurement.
{"formula": "LuNiSb", "space_group": "F-43m", "property": "piezoelectric response", "method": {"name": "r²SCAN, from the Berry phases and stresses of strained cells, the Born charges and the vibrations at Γ, at 0 K", "program": "dft", "known_error": "In our tests of r²SCAN on three crystals like wurtzite, d₃₃ was 2 to 20% from the measured one, and a soft crystal's coefficients, or those whose electrons' and atoms' parts largely cancel, can be much further off."}, "notes": ["The coefficients are the independent ones of one domain, in Voigt's notation, with x along a and y in the plane of a and b. e is for a held strain, and d for a free crystal. Both change sign in the inverted crystal.", "The values leave out spin–orbit coupling."], "caution": "The crystal's structure or ground state is in some doubt; see the notes after the results.", "structure": {"cell": {"a": 6.225}, "sites": [["Lu", "4a", 0, 0, 0], ["Ni", "4c", 0.25, 0.25, 0.25], ["Sb", "4b", 0.5, 0.5, 0.5]], "relaxed_in": "r²SCAN", "starting_structure": "a measured one from the Crystallography Open Database"}, "values": {"largest_longitudinal_e_C_per_m2": 0.37, "largest_longitudinal_d_pC_per_N": 3.0, "largest_shear_d_pC_per_N": 5.2, "size_of_hydrostatic_d_pC_per_N": 0.0, "largest_longitudinal_g_mV_m_per_N": 16.9, "largest_thickness_coupling_k2_percent": 0.4, "largest_shear_thickness_coupling_k2_percent": 0.9, "largest_clamped_film_e31f_C_per_m2": 0.37, "largest_harvesting_figure_GPa": 0.78, "e_C_per_m2": {"e14": 0.32}, "d_pC_per_N": {"d14": 5.2}, "elastic_constants_GPa": {"C11": 212, "C12": 52.5, "C44": 62.2}}, "ground_state": {"method": "r²SCAN", "program": "dft", "energy_above_hull_meV_per_atom": 0, "magnetic_order": "none"}, "notes_on_the_results": {"notes": ["The longitudinal e is largest in size along [111], at +0.37 C/m². Of that, 0.00 comes from the electrons with the atoms held, and +0.37 from the atoms' shifts, to which the vibration at 189 cm⁻¹ (83% Ni and 11% Sb, by kinetic energy) gives +0.21.", "A plate's most nearly longitudinal thickness vibration has a coupling k² of up to 0.4%, with the plate's normal along [111]. Along it, the static permittivity with the cell held is 19.7, and the stiffness against stretching is 189 GPa. A shear thickness vibration's k² is up to 0.9%, with the normal along [110]. Its motion is along (x, y, z) = (0.00, 0.00, 1.00), with an e of 0.32 C/m² in size and a stiffness at zero field of 62.2 GPa. The static permittivity along that normal is 19.7.", "In a film that its substrate holds in the plane, the transverse coefficient e₃₁,f, which is the charge on its faces for a stretch in the plane, is up to 0.37 C/m² in size, with the film's normal along (x, y, z) = (0.39, 0.39, 0.83). With that normal, e₃₁,f is −0.37 C/m² for a stretch along (x, y, z) = (0.71, −0.71, 0.00), against −0.07 for one across that. Of the −0.37, 0.00 comes from the electrons with the atoms held, and −0.37 from the atoms' shifts, to which the vibration at 189 cm⁻¹ (83% Ni and 11% Sb, by kinetic energy) gives −0.21. The harvesting figure e₃₁,f²/ε is up to 0.78 GPa, with the normal along (x, y, z) = (0.39, 0.39, 0.83), where the film's relative permittivity is 19.8.", "In size, the largest longitudinal d is 3.0 pC/N, along [111]. The largest voltage coefficient g of a plate with electrodes on its faces, which is d over the free crystal's permittivity, both along its normal, is 16.9 mV m/N, along [111]. The largest shear coefficient of any cut is 5.2 pC/N in size, with the field along [001], and the shear in the plane normal to the field. The crystal isn't polar, so an equal pressure on all sides gives no polarisation.", "The remaining notes are on the crystal's structure and ground state.", "Without spin–orbit coupling, a narrow gap in r²SCAN of a compound of Sb, Te, Hg or Tl can be too wide as well as too narrow."]}, "run_times": {"this_property": ["r²SCAN DFPT Γ-point phonons, permittivity and Born charges with their ground state (3 atoms, 7×7×7 k-mesh, further k-points of its own for the field's response): 19 s on 4 vCPUs (Intel Xeon 6975P-C).", "r²SCAN single point with Berry-phase polarisation, 3 runs (3 atoms, 8×8×8 k-mesh): 12 to 31 s each on 4 vCPUs, summing to 59 s.", "Together these used 5.2 vCPU-minutes."]}}